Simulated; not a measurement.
{"formula": "TmAu4", "space_group": "I4/m", "property": "Mössbauer parameters", "of": {"nucleus": "197Au"}, "method": {"name": "r²SCAN", "program": "our DFT code", "known_error": "Those of linear gold(I) were 11 to 38% too small, and those of square-planar gold(III) up to 1.9 mm/s off, most of all where the measured one is near zero."}, "notes": ["Spin–orbit coupling is left out, which can move the gradients at and beside Au. In our tests it moved some heavy elements' by next to nothing, and Bi's in Bi₂Se₃ by over half.", "The remaining notes are on the crystal's structure and ground state.", "Tm is calculated as trivalent, with its 4f electrons held in the core, so their moment and levels are left out. Its PAW file is pslibrary's, regenerated with an added f projector that was set by agreement with VASP.", "The ground state's values with spin–orbit coupling are our DFT code's without it, plus the changes that VASP finds in r²SCAN, since our DFT code can't add it with our PAW files that hold 4f electrons in the core."], "structure": {"cell": {"a": 6.705, "c": 4.143}, "sites": [["Tm", "2a", 0, 0, 0], ["Au", "8h", 0.1999, 0.3992, 0]], "relaxed_in": "r²SCAN", "starting_structure": "a calculated one from the Materials Project"}, "values": {"sites": {"Au": {"isomer_shift_mm_per_s": null, "quadrupole_splitting_mm_per_s": -0.91, "Vzz_1e21_V_per_m2": -8.08, "asymmetry": 0.65, "Vzz_axis": "at right angles to c"}}}, "ground_state": {"method": "r²SCAN", "program": "our DFT code", "energy_above_hull_meV_per_atom": 0, "magnetic_order_without_4f_moments": "none"}, "notes_on_the_results": {"notes": ["The parameters are for atoms at rest. Velocities are for the γ ray of 77.3 keV. The splitting has the sign of eQVzz, for the ground level's tabulated quadrupole moment Q of +547 mb (Stone, IAEA, INDC(NDS)-0833, 2021).", "At Au the isomer shift comes out as +2.08 mm/s.", "By Löwdin's projections in our DFT code, Au's d orbitals hold 9.68 electrons, and dxy + dx²−y² − (dxz + dyz)/2 − dz² is −0.02, with z along the axis of Vzz. These counts move charge from anions to cations, so they compare only between sites with like neighbours, and to about 0.03 electron. A positive imbalance makes Vzz more positive, but uneven p orbitals, which aren't counted, often outweigh it.", "The isomer shift is against a source in Pt, from the density at the nucleus by a straight line that is fitted to the measured shifts of 12 sites. It misses those by nearly a fifth of their range, so the shift isn't given as a value. Any hyperfine field from the 4f moments of Tm is left out."]}, "run_times": {"this_property": ["Our DFT code, r²SCAN single point with electric field gradients (5 atoms, 4,320 k-points): 2.0 min on 4 vCPUs (Intel Xeon).", "Our DFT code, r²SCAN single point with electric field gradients on a coarser k-mesh as a check (5 atoms, 2,048 k-points): 39 s on 4 vCPUs (Intel Xeon).", "Our DFT code, r²SCAN single point (5 atoms, 1,215 k-points): 21 s on 4 vCPUs (AMD EPYC).", "Together these used 12 vCPU-minutes."]}}